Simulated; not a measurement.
{"formula": "Y2Ir3Si", "space_group": "R-3m", "property": "Bader charges", "method": {"name": "r²SCAN, with Bader's analysis of the density", "program": "our DFT code", "known_error": "In our tests on over 100 crystals, our DFT code's and VASP's mean charges of an element differed by 0.01 e in the median, and by about 0.3 e at most, in perchlorates, where our DFT code's match a calculation with all the electrons."}, "notes": ["A Bader charge is not an oxidation state: in a salt it's usually smaller, and in an alloy it also counts how the atoms share the space.", "Our own script averages the atoms' charges, and gives any maximum of the density on a bond between two like atoms of a non-metal or metalloid to those atoms.", "Electrons between the atoms, as in an electride, count as an atom's unless the density has a maximum there.", "The values leave out spin–orbit coupling."], "caution": "The crystal's structure or ground state is in some doubt; see the notes after the results.", "structure": {"cell": {"a": 5.536, "c": 11.758}, "sites": [["Y", "6c", 0, 0, 0.374], ["Ir", "9d", 0.5, 0, 0.5], ["Si", "3a", 0, 0, 0]], "relaxed_in": "r²SCAN", "starting_structure": "a calculated one, made by putting other elements into a structure from the Materials Project or the Crystallography Open Database and relaxing it with the learned potential PET-OMat"}, "values": {"mean_charges_e": {"Y": 1.68, "Ir": -1.3, "Si": 0.55}, "mean_basin_volumes_Å3": {"Y": 13.8, "Ir": 21.4, "Si": 12.4}}, "ground_state": {"method": "r²SCAN", "program": "our DFT code", "energy_above_hull_meV_per_atom": 22, "magnetic_order": "none"}, "notes_on_the_results": {"notes": ["The remaining notes are on the crystal's structure and ground state.", "Learned potentials relaxed some other structures of this formula and put them higher, and DFT didn't calculate them, so one may still be lower."]}, "run_times": {"this_property": ["Our DFT code, r²SCAN single point with Bader charges (6 atoms, 10×10×10 k-mesh): 19 s on 4 vCPUs (AMD EPYC)."]}}